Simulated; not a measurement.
{"formula": "SbAs", "space_group": "R3m", "property": "relaxed structure and ground state", "method": {"name": "OFR2", "program": "VASP 6.6.1", "in_general": "The crystal is relaxed with density functional theory in VASP, a plane-wave PAW code, using OFR2, a meta-GGA functional that takes the density's Laplacian in place of the orbitals' kinetic energy, with spin. DFT starts from a learned potential's guess (PET-MAD or PET-OMat) where that lies near the starting structure, and from the starting structure too where the guess goes far. A few collinear magnetic orders are tried wherever a moment survives, and the relaxation keeps the starting symmetry unless such an order lowers it. All this is at 0 K, for perfectly ordered crystals, without zero-point energy, spin–orbit coupling, a Hubbard U or long-range dispersion forces. VASP gives the energies, forces and stresses, and our own optimiser moves the atoms and the cell, with the stress corrected for the finite cutoff. In our tests 14 of 17 magnets with up to four atoms gave a result, for 4 to 38 core-hours each, and most larger ones hadn't after three hours on 16 CPUs.", "caveats": ["In our tests this functional took one or more elements, which it isn't run on, to energies that seem too low by over 0.1 eV per atom. A compound could do the same.", "SbAs is usually described with Sb and As sharing the one site of arsenic's structure. This is an ordered model of it, in R3m."]}, "values": {"volume_Å3_per_atom": 25.33, "density_g_per_cm3": 6.45, "formation_energy_eV_per_atom": -0.009, "band_gap_eV": 0.0, "magnetic_order": "none"}, "structure": {"cell": {"a": 4.047, "c": 10.716}, "sites": [["Sb", "3a", 0, 0, 0.232], ["As", "3a", 0, 0, 0.7683]], "relaxed_in": "OFR2", "starting_structure": "a guess, made by ordering Sb and As on the sites of arsenic's structure, in the cell of an entry of the Crystallography Open Database", "before_relaxation": {"space_group": "R3m", "cell": {"a": 4.025, "c": 10.837}, "sites": [["Sb", "3a", 0, 0, 0.232], ["As", "3a", 0, 0, 0.768]]}}, "notes_on_the_results": {"notes": ["Relaxed SbAs: space group R3m, 2 atoms in the primitive cell, 25.33 Å³ per atom, 6.45 g/cm³", "Neighbours: Sb has 6 As (3 at 2.72 and 3 at 3.19 Å). As has 6 Sb (3 at 2.72 and 3 at 3.19 Å).", "The strongest bonds, judged by their lengths, form layers, but the longer bonds between those, of which the shortest is Sb–As at 3.19 Å, add up to enough for the network to count as three-dimensional. They wouldn't if all were about 0.1 Å longer, so calling it three-dimensional says little about how firmly the layers hold.", "Formation energy: −0.009 eV per atom, from rhombohedral Sb (space group R-3m) and grey As (space group R-3m).", "Magnetism: no moments survive from a start with parallel spins.", "Band gap (OFR2): none, as the valence and conduction bands overlap, by at least 0.52 eV. The density of states at the Fermi level, averaged over about 0.1 eV, is 0.09 per eV per atom."]}, "run_times": {"this_calculation": ["The learned potential PET-MAD, first guess at the structure, which DFT may not use (2 atoms): 29 s on 4 vCPUs (AMD EPYC).", "VASP, OFR2 single point (2 atoms, 108 k-points, spin-polarised, light settings): 27 s on 4 vCPUs (AMD EPYC).", "The learned potential PET-OMat, finite-difference Hessian to precondition DFT's relaxation, 3 runs (2 atoms): 7 to 8 s each on 4 vCPUs (Intel Xeon), summing to 22 s.", "VASP, OFR2 relaxation (2 atoms, 6×6×6 k-mesh, 5 steps): 2.1 min on 4 vCPUs (AMD EPYC).", "VASP, OFR2 relaxation, 2 runs (2 atoms): 1.9 min (13×13×13 k-mesh, 3 steps) and 3.1 min (1,024 k-points, 4 steps) on 16 vCPUs.", "VASP, OFR2 single point with band energies (2 atoms, 1,024 k-points, bands at 1,100 k-points): 1.9 min on 16 vCPUs (Intel Xeon).", "Together these used 2.1 vCPU-hours."]}}